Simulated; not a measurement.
{"formula": "LiGaTe2", "space_group": "I-42d", "property": "the gap and the moments in a hybrid functional", "method": {"name": "a hybrid functional, starting from the crystal as relaxed in r²SCAN+rVV10", "program": "dft", "settings": {"hybrid": "r2SCANh"}, "run_in": "r²SCANh", "as_run": ["The DFT code calculated the crystal as relaxed in r²SCAN+rVV10, with no atom moved, in r²SCANh, which has 10% exact exchange at every range, with the rest of exchange and correlation from r²SCAN."], "in_general": "Bands and any moments are made self-consistent in the hybrid from the ground state's magnetic order, with atoms held and without spin–orbit coupling. The less a crystal screens, the more exact exchange it needs. In our tests against 125 nonmagnetic solids' measured gaps, HSE06 was mostly nearer where PBE0 gave under 5 eV, which averaged 0.5 too wide. PBE0 was nearer above. Beyond 6.5 eV both fell short. The DFT code gives the levels and the moments, and our own scripts find the band edges among them.", "caveats": ["Spin–orbit coupling, which is left out, may narrow this gap. In our tests on 257 tellurides, pooled over methods from PBE and r²SCAN to hybrids and G₀W₀, it took 0.2 eV off the gap in the median, and up to 0.6."]}, "notes": ["The DFT code calculated the crystal as relaxed in r²SCAN+rVV10, with no atom moved, in r²SCANh, which has 10% exact exchange at every range, with the rest of exchange and correlation from r²SCAN."], "values": {"band_gap_by_r²SCANh_in_eV": 2.56}, "structure": {"cell": {"a": 6.335, "c": 11.754}, "sites": [["Li", "4a", 0, 0, 0], ["Ga", "4b", 0, 0, 0.5], ["Te", "8d", 0.2654, 0.25, 0.125]], "relaxed_in": "r²SCAN+rVV10", "starting_structure": "a calculated one from the Materials Project"}, "notes_on_the_results": {"notes": ["Band gap (r²SCANh): 2.56 eV, indirect, from Γ to the zone-boundary point k = (0, 0, 1). The least direct gap is 2.76 eV, at Γ. Spin–orbit coupling, which is left out, may narrow this gap. In our tests on 257 tellurides, pooled over methods from PBE and r²SCAN to hybrids and G₀W₀, it took 0.2 eV off the gap in the median, and up to 0.6. r²SCAN+rVV10's own gap is 2.02 eV, and its least direct gap is 2.23 eV. Here k is in the reciprocal axes of the conventional cell."]}, "run_times": {"this_calculation": ["r²SCANh single point with band energies (8 atoms, 75 k-points, bands at 4 k-points): 30 s on 16 vCPUs (AMD EPYC)."]}}